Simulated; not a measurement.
{"formula": "KCuFe(PO4)2", "space_group": "P2_1/c", "property": "effective masses", "method": {"name": "r²SCAN+U without spin–orbit coupling or phonons, as the bare bands' conductivity masses, averaged over each edge's carriers at 300 K", "program": "The DFT code and BoltzTraP2 26.3.1"}, "notes": ["A carrier's mass is the harmonic mean over directions.", "The distance to the next band is the least at one k-point, among the states within 0.1 eV of the edge.", "The moments are held in their order, which a real crystal may have lost at 300 K. Another order, even of nearly the same energy, can halve or double a heavy mass.", "Values are capped at 50 mₑ. A heavier mass is only rough, and the interpolation's noise can make it far too light.", "These masses can depend strongly on the U, and with the same U two codes differed by a quarter in one of our tests. Real carriers in such a crystal may hop as small polarons, which are left out.", "The remaining notes are on the crystal's structure and ground state.", "r²SCAN+U can choose the wrong magnetic order, or give one to a crystal that really has none."], "caution": "Some of these results are doubtful; see the notes after them.", "values": {"electron_mass_mₑ": 36, "electron_masses_by_direction_mₑ": {"along b": 15, "at 2° from c": "over 50", "at 2° from the normal to the bc plane": "over 50"}, "electron_density_of_states_mass_mₑ": 19, "effective_density_of_conduction_states_at_300_K_per_cm3": 2e+21, "distance_to_the_next_conduction_band_of_its_spin_eV": 0.0, "hole_mass_mₑ": 16, "hole_masses_by_direction_mₑ": {"along c": 11, "along b": 13, "normal to the bc plane": "over 50"}, "hole_density_of_states_mass_mₑ": 10, "effective_density_of_valence_states_at_300_K_per_cm3": 8.3e+20, "distance_to_the_next_valence_band_of_its_spin_eV": 0.0}, "structure": {"cell": {"a": 7.996, "b": 9.937, "c": 9.095, "beta": 116.24}, "sites": [["K", "4e", 0.1562, 0.1364, 0.0743], ["Cu", "4e", 0.4197, 0.1211, 0.552], ["Fe", "4e", 0.2289, 0.6257, 0.2432], ["P", "4e", 0.12, 0.5865, 0.8503], ["P", "4e", 0.487, 0.159, 0.8578], ["O", "4e", 0.0314, 0.5142, 0.2545], ["O", "4e", 0.0999, 0.7068, 0.7389], ["O", "4e", 0.1021, 0.6304, 0.0035], ["O", "4e", 0.3134, 0.521, 0.8966], ["O", "4e", 0.3428, 0.2349, 0.8931], ["O", "4e", 0.3445, 0.6144, 0.4894], ["O", "4e", 0.3914, 0.0367, 0.7418], ["O", "4e", 0.4591, 0.7464, 0.759]], "relaxed_in": "r²SCAN+U (U = 2.5 eV on Fe)", "starting_structure": "a measured one from the Crystallography Open Database"}, "ground_state": {"method": "r²SCAN+U", "program": "dft", "energy_above_hull_meV_per_atom": 0, "magnetic_order": "antiferromagnetic"}, "notes_on_the_results": {"notes": ["Electrons: 14.7 mₑ along b, 83 at 2° from c and 320 at 2° from the normal to the bc plane, with a harmonic mean of 36.1. Their density-of-states mass, with all bands and valleys, is 18.8 mₑ. Two bands of one spin meet at the edge, to within 5 meV.", "Holes: 11.1 mₑ along c, 12.8 along b and 56 normal to the bc plane, with a harmonic mean of 16.1. Their density-of-states mass, with all bands and valleys, is 10.3 mₑ. At the edge's own wavevector, the next band of its spin lies 0.02 eV lower. Among the states within 0.1 eV of the edge, that vertical distance falls to zero.", "HSE06 puts a band edge in another valley, so the masses may differ from these.", "The gap of these bands, 1.70 eV, is well under HSE06's, 3.85, but HSE06 can overstate the gaps of such compounds, so either may be the nearer.", "The magnetic cell is twice as large as the crystal's primitive cell. That folds the bands, so the next band can be the same one, brought from another wavevector.", "The remaining notes are on the crystal's structure and ground state.", "The crystal has moments on Cu, which has no U, and in our tests on such compounds the gap in r²SCAN+U was typically a third of HSE06's."], "on_the_method": {"known_error": "We have no test on magnets or on bands as narrow as its electrons' and holes', whose masses depend strongly on the functional and the U, and whose real carriers often hop as small polarons."}}, "run_times": {"this_property": ["r²SCAN+U single point with band energies, 10 runs (104 atoms, 36 k-points, spin-polarised): from 95 s (bands at 1 k-point) to 9.0 min (bands at 104 k-points) on 16 vCPUs (AMD EPYC), summing to 64 min.", "BoltzTraP2, band interpolation and Boltzmann transport (104 atoms, 32 bands, 125 irreducible k-points): 5 s on 4 vCPUs (AMD EPYC).", "Together these used 17 vCPU-hours."]}}